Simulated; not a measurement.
{"material": "amorphous SiO₂/largely crystalline HfO₂ with an oxide layer of 75% Bi and 25% La", "family": "dipole layers between amorphous silica and largely crystalline hafnia", "design": {"dopant": "La", "codopant": "Bi", "share": 75}, "added_cations_1e14_per_cm2": {"Bi": 5.44, "La": 1.81}, "method": "Learned potentials made this structure. NEP89 quenched the two films, and PET-MAD relaxed them, and then, with every mass set to 25 u, melted the middle of the stack at 5000 K, held it at 3200 K for 4.5 ps, cooled it to 1400 K in 9 ps and then to 100 K, and relaxed it. r²SCAN at 500 eV (PAW, Γ point, dipole correction) then relaxed it for up to 12 steps, towards 0.12 eV/Å. Atoms tagged 0 stayed where the potentials put them, and those tagged 2 moved as one body. The undoped stacks' and crystalline oxides' values were calculated beforehand in the DFT code, with the same PAW files. A threshold shift is the vacuum step of a blank, which is the same stack with a layer of HfO₂, less this stack's.", "check_against_measurements": "This method missed its check: for six elements, differences between mean shifts were 0.32 V off, where 0.25 was allowed and predicting no change gives 0.44. That supports a large change's direction, and not its size. The other quantities are unchecked. No measured shift was compared for Bi.", "limits": "There is no silicon channel, gate metal or fixed charge, and the layer was put at the interface by hand. The potentials have no explicit long-range electrostatics. PET-MAD's energies favour large dipoles more than r²SCAN's do, so it probably exaggerates differences between layers. The slab's free faces can set its gap. The melt's height is fixed by an assumed volume for each oxide, which the added thickness mostly repeats.", "note": "This is one small glass. Its step scatters from glass to glass by 0.6 to 1.2 V, depending on the layer, so only the mean of many is a prediction. A state's shares are as the DFT code divides it among the atoms, and another division would give other shares.", "zero_of_the_shifts": "The blank only adds HfO₂ to HfO₂, which should shift nothing, yet its vacuum step lies 0.26 ± 0.05 V from that of the stack with no layer, for an unknown cause. So the zero of these shifts is unsure by about that much, and those from the blank were mostly more negative than the measured ones.", "threshold_shift_of_all_cells_V": {"mean": -0.705, "standard_error": 0.06, "cells": 126, "mean_from_the_stack_with_no_layer": -0.448}, "r2SCAN": {"vacuum_step_hafnia_less_silica_eV": -0.656, "slab_gap_eV": 3.271, "highest_filled_state_shares": {"O": 0.95, "Si": 0.0, "Hf": 0.05, "Bi": 0.0, "La": 0.0}, "lowest_empty_state_shares": {"O": 0.44, "Si": 0.0, "Hf": 0.1, "Bi": 0.45, "La": 0.01}, "threshold_shift_V": -0.62, "largest_force_left_eV_per_angstrom": 0.053, "dopants": {"Bi": {"effective_coordination_number": 3.67, "oxygen_bond_angstrom": 2.193, "share_of_its_oxygens_on_Si": 0.37, "share_of_its_oxygens_on_Hf": 0.68}, "La": {"effective_coordination_number": 4.31, "oxygen_bond_angstrom": 2.337, "share_of_its_oxygens_on_Si": 0.6, "share_of_its_oxygens_on_Hf": 0.5}}, "Si_O_Si_bridges": 41, "oxygens_on_one_Si": 14, "O_O_bonds": 0}, "structure_from_the_learned_potentials": {"cell_angstrom": [10.5, 10.5, 30.0], "elements": "O O O O O O Si O Si Si Si O O O O O Si Si Si O O O O O O Si Si Si O O O Si O O O O Si O O O O Si O O O O Si Si O O Si Si O O Si O O O O O Si Si Si Si O O O Si O O O Si O O Hf O O Hf Hf Hf O O O Hf O O O O Hf O O O Hf O O Hf O O O O Hf O Hf O O Hf O O O O O O Hf Hf Hf O Hf Hf O O O Hf Hf O Hf O O O Hf O Hf O O O O O O O O Hf Hf O O Hf O Bi O O O O Bi O O O Bi Bi O Bi Bi O O O La La", "tags": "01000110010010111010110110011101111010000110111101110000110000011010101022221112112112212212212122211122122221112211111112221112121121212122221111111111111111111111", "positions_angstrom": [[2.609, 7.785, 8.462], [8.603, 2.347, 15.466], [5.663, 5.964, 8.679], [4.306, 8.141, 6.514], [8.296, 1.01, 6.35], [7.737, 6.123, 13.725], [10.458, 1.014, 12.588], [8.242, 5.737, 7.674], [5.286, 4.387, 8.613], [9.16, 3.665, 11.929], [10.488, 8.053, 6.628], [6.395, 3.799, 7.603], [3.567, 6.021, 10.79], [2.153, 3.563, 5.894], [5.227, 3.915, 10.16], [1.383, 9.832, 9.47], [1.97, 6.012, 11.154], [8.825, 5.439, 6.187], [1.289, 8.227, 9.248], [3.838, 4.085, 7.951], [5.402, 0.333, 10.879], [0.58, 1.107, 16.555], [0.274, 1.742, 6.184], [7.57, 3.94, 12.146], [6.359, 8.547, 11.844], [6.728, 1.001, 6.68], [0.624, 3.317, 6.428], [5.919, 10.047, 12.27], [7.661, 6.998, 9.969], [10.241, 0.417, 11.097], [6.477, 1.127, 8.308], [6.068, 10.471, 9.41], [1.808, 6.223, 12.772], [7.423, 9.641, 9.812], [3.325, 3.791, 11.972], [6.797, 8.0, 7.698], [0.572, 3.534, 9.597], [1.538, 8.068, 6.11], [9.853, 0.628, 8.378], [2.889, 5.972, 6.438], [6.051, 10.086, 6.257], [4.798, 10.071, 15.096], [1.242, 2.021, 9.757], [4.785, 4.361, 5.534], [6.274, 4.07, 14.548], [1.345, 4.753, 10.315], [4.761, 3.501, 14.894], [0.396, 0.608, 9.637], [9.567, 6.902, 5.89], [9.615, 3.431, 10.351], [7.685, 8.37, 10.856], [6.834, 4.924, 13.223], [9.976, 4.324, 5.858], [4.895, 9.647, 8.578], [7.15, 6.618, 8.491], [6.222, 2.207, 5.697], [3.478, 0.329, 15.626], [1.229, 7.378, 10.618], [7.487, 4.775, 5.424], [0.604, 3.731, 7.982], [3.409, 4.463, 6.417], [5.507, 8.925, 7.26], [6.265, 3.812, 5.983], [4.44, 4.752, 11.328], [7.095, 0.438, 12.866], [0.049, 7.833, 8.279], [9.357, 2.23, 12.738], [2.859, 7.511, 6.878], [9.999, 4.851, 12.569], [9.984, 9.557, 6.279], [8.998, 8.303, 11.739], [9.77, 0.587, 6.771], [8.82, 3.546, 22.561], [1.827, 8.797, 22.568], [7.07, 10.211, 23.047], [3.57, 1.151, 24.576], [5.268, 10.071, 18.3], [7.221, 9.924, 17.381], [1.881, 3.949, 20.369], [5.322, 2.298, 24.149], [1.824, 5.136, 18.578], [3.715, 6.379, 17.257], [3.576, 8.842, 24.527], [4.694, 8.089, 17.806], [4.931, 3.034, 16.468], [1.824, 6.075, 22.759], [7.073, 6.402, 24.571], [8.515, 6.877, 20.017], [7.072, 4.961, 23.045], [1.823, 3.547, 22.564], [0.128, 4.862, 20.754], [5.325, 3.544, 22.562], [3.572, 10.21, 23.05], [5.474, 4.671, 18.584], [8.822, 8.795, 22.565], [1.71, 6.945, 17.659], [0.074, 6.402, 24.573], [5.321, 0.824, 22.761], [7.073, 1.152, 24.571], [4.737, 9.964, 13.416], [3.66, 4.355, 17.53], [1.232, 2.138, 20.182], [8.821, 2.299, 24.146], [3.574, 3.593, 24.521], [5.123, 7.49, 19.666], [1.824, 7.546, 24.151], [1.823, 0.825, 22.76], [0.072, 1.153, 24.574], [3.574, 6.4, 24.572], [5.699, 1.752, 20.192], [9.958, 3.418, 18.082], [3.516, 3.116, 19.135], [0.072, 10.212, 23.049], [3.573, 4.961, 23.045], [9.805, 5.533, 18.967], [8.004, 5.164, 18.201], [5.187, 3.64, 20.419], [6.672, 6.257, 19.328], [6.743, 4.9, 20.847], [2.73, 8.614, 18.372], [2.263, 3.062, 16.735], [5.323, 7.547, 24.147], [1.822, 2.298, 24.149], [0.072, 8.843, 24.524], [5.384, 10.362, 20.269], [3.486, 10.086, 20.839], [6.75, 7.897, 17.747], [8.822, 0.822, 22.759], [1.74, 9.169, 20.188], [5.321, 8.796, 22.562], [8.215, 0.706, 14.458], [7.253, 9.801, 20.783], [5.323, 6.073, 22.756], [8.991, 9.479, 18.5], [7.07, 8.844, 24.521], [4.389, 2.289, 13.94], [7.072, 3.595, 24.523], [0.998, 10.478, 18.742], [0.07, 3.594, 24.52], [0.072, 4.962, 23.046], [8.823, 7.547, 24.15], [8.823, 6.074, 22.759], [10.496, 9.967, 20.951], [8.947, 8.745, 20.417], [6.282, 0.192, 15.548], [9.951, 1.497, 19.473], [7.598, 1.224, 18.035], [1.713, 7.137, 15.593], [3.702, 4.74, 15.127], [1.394, 1.619, 12.976], [0.021, 9.562, 16.892], [8.631, 9.797, 15.887], [4.744, 8.578, 15.748], [10.302, 6.491, 17.327], [2.793, 1.142, 17.484], [0.188, 3.148, 16.052], [3.609, 4.79, 21.002], [3.331, 1.743, 12.214], [3.318, 6.73, 14.333], [9.944, 10.478, 13.717], [5.44, 5.344, 12.461], [0.624, 7.606, 19.599], [7.247, 3.248, 17.15], [9.821, 6.945, 13.31]]}, "structure_after_r2SCAN": {"cell_angstrom": [10.5, 10.5, 30.0], "elements": "O O O O O O Si O Si Si Si O O O O O Si Si Si O O O O O O Si Si Si O O O Si O O O O Si O O O O Si O O O O Si Si O O Si Si O O Si O O O O O Si Si Si Si O O O Si O O O Si O O Hf O O Hf Hf Hf O O O Hf O O O O Hf O O O Hf O O Hf O O O O Hf O Hf O O Hf O O O O O O Hf Hf Hf O Hf Hf O O O Hf Hf O Hf O O O Hf O Hf O O O O O O O O Hf Hf O O Hf O Bi O O O O Bi O O O Bi Bi O Bi Bi O O O La La", "tags": "01000110010010111010110110011101111010000110111101110000110000011010101022221112112112212212212122211122122221112211111112221112121121212122221111111111111111111111", "positions_angstrom": [[2.609, 7.785, 8.462], [8.387, 2.19, 15.286], [5.663, 5.964, 8.679], [4.306, 8.141, 6.514], [8.296, 1.01, 6.35], [7.623, 6.008, 13.758], [10.388, 0.959, 12.553], [8.242, 5.737, 7.674], [5.286, 4.387, 8.613], [9.062, 3.599, 11.895], [10.488, 8.053, 6.628], [6.395, 3.799, 7.603], [3.506, 6.0, 10.753], [2.153, 3.563, 5.894], [5.203, 3.897, 10.145], [1.418, 9.866, 9.403], [1.908, 6.029, 11.107], [8.825, 5.439, 6.187], [1.293, 8.256, 9.231], [3.838, 4.085, 7.951], [5.292, 0.325, 10.812], [0.338, 0.969, 16.348], [0.274, 1.742, 6.184], [7.475, 3.895, 12.086], [6.188, 8.46, 11.725], [6.728, 1.001, 6.68], [0.624, 3.317, 6.428], [5.754, 9.96, 12.16], [7.681, 6.995, 9.957], [10.252, 0.323, 11.069], [6.477, 1.127, 8.308], [6.06, 10.471, 9.403], [1.698, 6.165, 12.71], [7.402, 9.644, 9.849], [3.221, 3.744, 11.865], [6.797, 8.0, 7.698], [0.504, 3.548, 9.591], [1.538, 8.068, 6.11], [9.853, 0.628, 8.378], [2.889, 5.972, 6.438], [6.051, 10.086, 6.257], [4.609, 9.981, 14.932], [1.194, 2.042, 9.789], [4.785, 4.361, 5.534], [6.133, 3.923, 14.461], [1.239, 4.805, 10.267], [4.616, 3.312, 14.703], [0.394, 0.604, 9.625], [9.567, 6.902, 5.89], [9.535, 3.43, 10.31], [7.614, 8.341, 10.88], [6.726, 4.834, 13.196], [9.976, 4.324, 5.858], [4.895, 9.647, 8.578], [7.15, 6.618, 8.491], [6.222, 2.207, 5.697], [3.298, 0.239, 15.459], [1.226, 7.436, 10.609], [7.487, 4.775, 5.424], [0.604, 3.731, 7.982], [3.409, 4.463, 6.417], [5.507, 8.925, 7.26], [6.265, 3.812, 5.983], [4.359, 4.716, 11.286], [6.975, 0.308, 12.722], [0.049, 7.833, 8.279], [9.232, 2.124, 12.624], [2.859, 7.511, 6.878], [9.913, 4.719, 12.626], [9.984, 9.557, 6.279], [8.85, 8.265, 11.867], [9.77, 0.587, 6.771], [8.602, 3.332, 22.256], [1.609, 8.583, 22.263], [6.852, 9.996, 22.741], [3.352, 0.937, 24.27], [5.09, 9.868, 18.078], [7.038, 9.664, 17.14], [1.667, 3.743, 20.073], [5.104, 2.084, 23.844], [1.651, 4.969, 18.307], [3.452, 6.251, 16.888], [3.357, 8.628, 24.221], [4.45, 7.917, 17.593], [4.704, 2.793, 16.26], [1.605, 5.861, 22.453], [6.855, 6.187, 24.265], [8.307, 6.661, 19.72], [6.853, 4.746, 22.74], [1.604, 3.333, 22.259], [-0.092, 4.632, 20.453], [5.107, 3.33, 22.257], [3.353, 9.996, 22.745], [5.234, 4.523, 18.284], [8.603, 8.581, 22.259], [1.453, 6.775, 17.419], [-0.145, 6.187, 24.268], [5.102, 0.609, 22.456], [6.854, 0.938, 24.266], [4.547, 9.879, 13.259], [3.445, 4.214, 17.236], [1.08, 1.922, 19.818], [8.603, 2.084, 23.841], [3.355, 3.379, 24.215], [4.84, 7.2, 19.386], [1.606, 7.332, 23.845], [1.604, 0.611, 22.455], [-0.147, 0.939, 24.268], [3.356, 6.185, 24.266], [5.533, 1.618, 19.858], [9.741, 3.226, 17.837], [3.32, 2.927, 18.838], [-0.146, 9.998, 22.744], [3.354, 4.746, 22.74], [9.559, 5.292, 18.676], [7.766, 4.948, 17.896], [4.972, 3.485, 20.127], [6.462, 6.066, 19.021], [6.541, 4.702, 20.547], [2.506, 8.441, 18.121], [2.029, 2.904, 16.503], [5.105, 7.333, 23.841], [1.604, 2.084, 23.843], [-0.147, 8.629, 24.219], [5.189, 10.243, 20.023], [3.28, 9.913, 20.538], [6.515, 7.66, 17.501], [8.604, 0.608, 22.453], [1.531, 8.981, 19.917], [5.102, 8.581, 22.257], [8.062, 0.534, 14.306], [7.038, 9.585, 20.47], [5.105, 5.858, 22.451], [8.805, 9.196, 18.203], [6.851, 8.63, 24.216], [4.345, 2.128, 13.683], [6.854, 3.38, 24.218], [0.75, 10.262, 18.465], [-0.149, 3.38, 24.215], [-0.146, 4.748, 22.741], [8.604, 7.333, 23.844], [8.605, 5.86, 22.454], [10.276, 9.768, 20.657], [8.74, 8.524, 20.126], [6.107, 0.065, 15.377], [9.739, 1.293, 19.198], [7.503, 0.941, 17.809], [1.441, 7.068, 15.346], [3.533, 4.528, 14.931], [1.288, 1.635, 12.957], [-0.148, 9.415, 16.587], [8.42, 9.512, 15.617], [4.56, 8.468, 15.544], [10.082, 6.233, 17.038], [2.576, 1.028, 17.325], [-0.033, 2.99, 15.787], [3.385, 4.6, 20.702], [3.162, 1.686, 12.02], [3.189, 6.618, 14.273], [9.887, 10.419, 13.677], [5.34, 5.292, 12.439], [0.414, 7.414, 19.311], [6.998, 2.98, 16.986], [9.729, 6.824, 13.395]]}, "run_times": ["melt and quench of 2 cells with the learned potential PET-MAD, 64 runs (164 atoms): 2,636 to 8,797 s each on 4 vCPUs (AMD EPYC, Intel Xeon).", "r²SCAN relaxation, 127 runs (164 atoms): 116 to 1,249 s each on 16 vCPUs (AMD EPYC, Intel Xeon).", "HSE06 single point, 4 runs (164 atoms): 659 to 1,110 s each on 16 vCPUs (Intel Xeon)."]}